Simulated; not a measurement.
{"formula": "Na2Pd3Pb2", "space_group": "R-3m", "property": "relaxed structure and formation energy", "method": {"name": "r²SCAN", "program": "our DFT code", "known_error": "On alloys and other crystals with few anions or none in our tests, it missed measured formation enthalpies by 0.05 eV per atom and volumes by 1.5% on average. Its competing phases and elements may have used any of our builds. Put on one zero, their energies agreed within 0.13 meV per atom in nine of ten, but about one magnetic run in fifty ended in another state."}, "notes": ["A learned potential took the relaxation's first steps, and DFT finished it. No distortion of lower symmetry was looked for, except any that an order of spins or orbitals brings, so the crystal may be unstable against one.", "The values with spin–orbit coupling rest on a further run, with no atom moved. All the others leave it out. In our tests on six compounds, our DFT code and VASP differed by 0.01 eV per atom on average in the coupling's effect on the formation energy.", "The hull is built from a list of measured and predicted phases of these elements, in the same method. Most of those were relaxed by a learned potential and then loosely by DFT, which in a few left the potential's cell as it was.", "In our tests the cohesive energies of 22 transition metals missed by 0.4 eV per atom on average, and a compound carries its elements' errors in proportion.", "Without spin–orbit coupling, which lowers free atoms of Tl, Pb, Bi and Po, the cohesive energy is too high.", "The states at the Fermi level are averaged over about 0.1 eV.", "A label such as Pd1 counts that element's sites, in the structure's order.", "The formation energy is relative to bcc Na, fcc Pd (ferromagnetic in r²SCAN, unlike the real metal; the moments lower that metal by about 10 meV per Pd atom) and fcc Pb.", "Our list of phases has no other structure of this formula, so none was compared."], "structure": {"cell": {"a": 4.704, "c": 22.437}, "sites": [["Na", "6c", 0, 0, 0.1358], ["Pd", "3a", 0, 0, 0], ["Pd", "6c", 0, 0, 0.2793], ["Pb", "6c", 0, 0, 0.4025]], "relaxed_in": "r²SCAN", "before_relaxation": {"source": "a calculated one from the Alexandria database", "space_group": "R-3m", "cell": {"a": 4.757, "c": 22.498}, "sites": [["Na", "6c", 0, 0, 0.1364], ["Pd", "3a", 0, 0, 0], ["Pd", "6c", 0, 0, 0.2787], ["Pb", "6c", 0, 0, 0.4031]]}}, "values": {"formation_energy_eV_per_atom": -0.305, "energy_above_hull_meV_per_atom": 21, "cohesive_energy_eV_per_atom": 3.17, "band_gap_eV": 0.0, "states_at_fermi_level_per_eV_per_atom": 0.34, "unenhanced_sommerfeld_coefficient_mJ_per_K2_per_mol_of_atoms": 0.81, "density_g_per_cm3": 9.03, "volume_Å3_per_atom": 20.47, "magnetic_order": "none", "formation_energy_with_spin_orbit_eV_per_atom": -0.291, "band_gap_with_spin_orbit_eV": 0.0, "states_at_fermi_level_with_spin_orbit_per_eV_per_atom": 0.36, "dimensions_of_bonding": 3, "is_polar": false, "nearest_neighbours_Å": {"Pd–Pb": 2.74, "Pd–Pd": 2.97, "Na–Pd": 3.05}, "neighbours": {"Na": "5 Pd (1 at 3.05, 1 at 3.22 and 3 at 3.28 Å), 3 Na at 3.05 Å and 3 Pb at 3.10 Å", "Pd1": "6 Pd at 2.97 Å, 2 Na at 3.05 Å and 6 Pb at 3.13 Å", "Pd2": "4 Pb (3 at 2.74 and 1 at 2.76 Å), 3 Pd at 2.97 Å and 4 Na (1 at 3.22 and 3 at 3.28 Å)", "Pb": "7 Pd (3 at 2.74, 1 at 2.76 and 3 at 3.13 Å) and 3 Na at 3.10 Å"}, "lowest_mixture_of_other_formulas": [{"formula": "NaPdPb", "space_group": "Fmmm", "share_of_atoms": 0.643, "formation_energy_eV_per_atom": -0.336, "structure_is_by_analogy": true}, {"formula": "Na2Pd3Pb", "space_group": "R-3m", "share_of_atoms": 0.214, "formation_energy_eV_per_atom": -0.301, "structure_is_from": "OQMD"}, {"formula": "Pd3Pb", "space_group": "Pm-3m", "share_of_atoms": 0.143, "formation_energy_eV_per_atom": -0.317, "structure_is_from": "the Materials Project"}], "energy_above_that_mixture_meV_per_atom": 21}, "notes_on_the_results": {"notes": ["No lower state came from starting with parallel spins."]}, "run_times": {"relaxation_and_ground_state": ["The learned potential PET-MAD, first guess at the structure, which DFT may not use (7 atoms): 14 s on 4 vCPUs (Intel Xeon).", "Our DFT code, r²SCAN single point, 5 runs (7 atoms): from 7 s (64 k-points, spin-polarised) to 30 s (784 k-points) on 4 vCPUs (Intel Xeon), summing to 87 s.", "Our DFT code, r²SCAN relaxation (7 atoms, 256 k-points, 6 steps): 23 s on 4 vCPUs (Intel Xeon).", "Our DFT code, r²SCAN relaxation (7 atoms, 784 k-points, 6 steps): 15 s on 16 vCPUs (Intel Xeon).", "Our DFT code, r²SCAN single point with band energies (7 atoms, 338 k-points, bands at 154 k-points): 31 s on 4 vCPUs (Intel Xeon).", "Our DFT code, r²SCAN single point with density of states (7 atoms, 196 k-points, 1,568-point k-mesh for the density of states): 19 s on 4 vCPUs (Intel Xeon).", "Our DFT code, r²SCAN+SOC single point with density of states (7 atoms, 196 k-points, 1,568-point k-mesh for the density of states): 12 s on 16 vCPUs (AMD EPYC).", "Together these used 19 vCPU-minutes."]}}